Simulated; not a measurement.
{"material": "amorphous As₃₈Ge₃₁Se₃₁", "family": "infrared chalcogenide glasses", "design": {"base": "Se", "second": "As", "second_percent": 38, "third": "Ge", "third_percent": 31, "fourth": null, "fourth_percent": 0}, "nominal_atomic_percent": {"As": 38.0, "Ge": 31.0, "Se": 31.0}, "method": "One cell of this glass, which learned potentials quenched from the melt and DFT then relaxed. One cell's values scatter about the glass's. The melts were cooled under a load, which was chosen to bring six trial glasses near their measured densities. So fast a quench leaves more disorder than a real glass has, and the composition may really crystallise or unmix. VASP then calculated the cells in r²SCAN+rVV10 at one k-point, without spin. A cell counts as relaxed if no force is over 0.15 eV/Å. A learned potential proposes how the ions follow a strain or a field, and directions in which it slides are pinned. That can leave one cell's modulus a fifth too high. The moduli are Voigt's averages, an upper bound. Neighbours are counted within 0.4 Å of the sum of their covalent radii but not across four-membered rings, and their means are over the atoms. The mean bond length averages each kind of bond's median. The formation energy is from the elements' crystals and molecules, whose runs had their own cutoff and k-meshes, with no correction. The electrons' responses are plain r²SCAN's. The spectrum is of independent electrons on a finer mesh, with the empty bands raised by HSE06's shift. Tauc's line is fitted where α is 100,000 to 400,000 per cm. The index is at 1550 nm, from that spectrum alone. The index leaves out the defects' absorption, below the Tauc gap or under 0.25 eV in r²SCAN. A nearly gapless cell's index can be a fifth from the others'.", "check_against_measurements": {"summary": "Against measurements on chalcogenide films and glasses, this method's mean error, and its root-mean-square error in a change, were: density 3% low and 4% (32 cases, and 1 with no value); Young's modulus 14% low and 20% (32 cases); index 7% high and 11% (18 cases); dielectric constant κ 4% high and 24% (8 cases, and 2 with no value); Tauc gap 22% low and 29% (27 cases). Over amorphous materials of all sorts, they were 1% high and 2% for 50 bond lengths, and 1% high and 13% for 53 coordination numbers. Between like materials the Tauc gap did no better than predicting no change. There were too few cases to judge dielectric constant κ. No formation energy or thermal conductivity was compared.", "properties": {"density": {"bar": "met", "least_change_taken_as_resolved": "10%"}, "Young's modulus": {"bar": "missed, with an error in a change of 20%, against a bar of 13% and 44% for predicting no change", "least_change_taken_as_resolved": "22%"}, "refractive index": {"bar": "missed, with an error in a change of 11%, against a bar of 3.5% and 22% for predicting no change", "least_change_taken_as_resolved": "13%"}, "mean bond length": {"bar": "missed, with an error in a change of 2.7% among films, against a bar of 2% and 22% for predicting no change", "least_change_taken_as_resolved": "4%"}, "mean coordination number": {"bar": "missed, with an error in a change of 13% (15% among films), against a bar of 10% and 69% for predicting no change", "least_change_taken_as_resolved": "17%"}}, "failed": {"Tauc gap, between like materials": "an error in a change of 29%, against a bar of 9% and 24% for predicting no change"}}, "atoms_in_the_cell": {"As": 38, "Ge": 31, "Se": 31}, "density_g_per_cm3": 4.669, "youngs_modulus_gpa": 31.084, "mean_coordination": 2.98, "mean_bond_length_angstrom": 2.445, "formation_energy_ev_per_atom": -0.036, "bulk_modulus_gpa": 24.058, "shear_modulus_gpa": 12.098, "failures": [], "structure_from_the_learned_potential": {"cubic_cell_side_angstrom": 13.813, "positions_angstrom": {"As": [[1.596, 7.599, 7.501], [5.203, 6.072, 12.145], [8.781, 10.016, 12.449], [10.11, 10.705, 0.604], [8.75, 7.613, 13.062], [1.249, 8.832, 3.448], [13.036, 10.116, 3.953], [8.332, 12.946, 4.579], [13.811, 13.295, 7.376], [10.732, 11.487, 6.656], [11.874, 8.793, 2.075], [4.516, 9.59, 3.39], [0.598, 0.66, 9.435], [2.746, 9.956, 5.034], [4.605, 1.769, 4.572], [0.285, 13.181, 13.257], [11.654, 3.413, 10.862], [0.163, 7.056, 5.584], [2.328, 2.761, 12.708], [0.107, 3.25, 5.486], [2.484, 3.33, 2.731], [5.858, 11.078, 4.768], [6.418, 6.266, 2.249], [1.709, 3.362, 7.389], [2.072, 12.282, 4.496], [3.919, 3.329, 0.744], [9.835, 0.364, 3.152], [8.077, 5.397, 9.424], [12.09, 8.587, 5.671], [12.468, 10.023, 7.651], [12.512, 1.093, 0.267], [8.786, 12.359, 9.797], [3.784, 13.627, 3.292], [1.774, 1.011, 2.547], [11.389, 1.166, 11.898], [4.953, 3.786, 11.535], [6.859, 12.134, 2.799], [11.015, 8.63, 9.14]], "Ge": [[6.424, 10.763, 11.563], [12.588, 1.284, 6.208], [2.247, 0.607, 0.14], [9.194, 3.932, 11.069], [6.942, 2.492, 13.299], [2.899, 5.545, 6.987], [7.276, 7.03, 11.124], [12.579, 5.165, 6.292], [8.773, 2.626, 3.15], [10.236, 13.241, 0.732], [5.885, 4.03, 9.306], [4.527, 5.743, 0.705], [1.255, 10.074, 1.318], [10.289, 10.544, 10.586], [9.132, 0.224, 11.54], [10.717, 13.175, 8.491], [3.142, 10.563, 13.519], [12.416, 13.407, 10.282], [7.694, 9.579, 5.465], [5.286, 7.374, 4.185], [3.384, 1.681, 6.694], [2.323, 13.247, 6.694], [2.993, 7.306, 11.989], [6.817, 0.975, 5.384], [9.906, 5.993, 3.488], [5.089, 1.707, 8.459], [7.107, 8.289, 1.016], [0.097, 3.178, 13.717], [0.25, 6.729, 9.345], [2.514, 12.859, 10.277], [8.258, 10.236, 2.078]], "Se": [[0.386, 4.219, 2.004], [7.982, 13.775, 13.584], [9.47, 9.39, 3.907], [4.416, 0.731, 10.492], [12.053, 0.3, 4.017], [6.69, 2.51, 2.01], [1.723, 5.633, 10.844], [13.452, 8.743, 0.204], [12.41, 5.193, 8.662], [12.822, 8.22, 10.684], [10.592, 3.825, 2.454], [4.036, 12.806, 13.561], [8.755, 10.319, 7.46], [4.826, 5.938, 8.301], [8.12, 2.974, 5.399], [3.145, 11.684, 8.218], [12.207, 6.575, 2.833], [6.633, 8.953, 9.913], [2.527, 7.046, 0.538], [2.597, 9.64, 11.349], [0.109, 12.153, 1.61], [6.787, 7.481, 6.025], [8.132, 1.947, 10.282], [10.62, 1.562, 7.551], [3.553, 5.807, 4.651], [10.296, 5.451, 5.896], [8.674, 4.214, 13.347], [12.34, 4.695, 12.754], [6.676, 0.164, 7.595], [5.337, 9.317, 13.43], [12.273, 11.423, 11.605]]}}, "structure_relaxed_by_dft": {"cubic_cell_side_angstrom": 13.897, "positions_angstrom": {"As": [[1.653, 7.68, 7.478], [5.142, 6.075, 12.195], [8.717, 10.105, 12.47], [10.122, 10.586, 0.544], [8.676, 7.719, 13.104], [1.296, 8.949, 3.453], [13.178, 10.203, 4.036], [8.37, 13.024, 4.655], [0.038, 13.377, 7.348], [10.76, 11.538, 6.652], [11.986, 8.921, 2.184], [4.558, 9.651, 3.418], [0.651, 0.561, 9.463], [2.793, 10.073, 5.042], [4.645, 1.877, 4.611], [0.204, 13.326, 13.373], [11.57, 3.504, 10.946], [0.202, 7.103, 5.589], [2.427, 2.752, 12.819], [0.129, 3.269, 5.485], [2.492, 3.364, 2.736], [5.933, 11.121, 4.782], [6.428, 6.329, 2.224], [1.694, 3.413, 7.44], [2.171, 12.411, 4.45], [3.969, 3.352, 0.773], [9.958, 0.245, 3.197], [8.1, 5.47, 9.554], [12.183, 8.621, 5.713], [12.518, 10.109, 7.705], [12.544, 1.23, 0.168], [8.872, 12.48, 9.832], [3.903, 13.794, 3.306], [1.813, 1.027, 2.596], [11.508, 1.205, 11.837], [4.949, 3.823, 11.576], [6.929, 12.212, 2.829], [11.059, 8.705, 9.181]], "Ge": [[6.364, 10.83, 11.559], [12.699, 1.309, 6.248], [2.218, 0.599, 0.191], [9.1, 3.956, 11.241], [6.841, 2.384, 13.477], [2.922, 5.586, 7.005], [7.192, 7.085, 11.193], [12.704, 5.208, 6.328], [8.976, 2.559, 3.217], [10.506, 13.116, 0.778], [5.916, 4.055, 9.374], [4.52, 5.796, 0.68], [1.23, 10.206, 1.322], [10.309, 10.61, 10.649], [9.236, 0.246, 11.608], [10.814, 13.219, 8.508], [3.127, 10.653, 13.623], [12.531, 13.396, 10.305], [7.764, 9.617, 5.473], [5.303, 7.407, 4.2], [3.392, 1.739, 6.721], [2.391, 13.347, 6.689], [2.962, 7.42, 12.051], [6.851, 1.018, 5.396], [9.959, 5.95, 3.526], [5.099, 1.735, 8.506], [7.043, 8.388, 1.011], [0.138, 3.261, 13.734], [0.304, 6.844, 9.351], [2.567, 12.865, 10.253], [8.284, 10.269, 2.085]], "Se": [[0.402, 4.242, 1.985], [8.257, 13.875, 13.738], [9.531, 9.406, 3.905], [4.432, 0.633, 10.494], [12.156, 0.177, 4.12], [6.874, 2.477, 2.146], [1.692, 5.735, 10.908], [13.514, 8.794, 0.276], [12.739, 5.098, 8.705], [12.945, 8.352, 10.671], [10.829, 3.771, 2.609], [4.021, 12.876, 13.751], [8.815, 10.321, 7.502], [4.814, 5.953, 8.369], [8.268, 2.938, 5.454], [3.152, 11.691, 8.178], [12.262, 6.668, 2.882], [6.558, 8.985, 9.925], [2.526, 7.1, 0.547], [2.448, 9.777, 11.462], [13.877, 12.261, 1.62], [6.834, 7.515, 6.028], [8.131, 1.949, 10.382], [10.758, 1.567, 7.636], [3.627, 5.772, 4.662], [10.408, 5.52, 5.977], [8.551, 4.172, 13.522], [12.38, 4.756, 12.819], [6.671, 0.184, 7.612], [5.306, 9.399, 13.449], [12.215, 11.513, 11.788]]}}, "run_times": ["melt and quench on a learned NEP in LAMMPS, and an anneal on PET-MAD-S 1.6, 6 runs (100 atoms): 1,113 to 1,692 s each on 4 vCPUs (AMD EPYC).", "r²SCAN+rVV10 relaxation in VASP, 6 runs (100 atoms): 284 to 802 s each on 16 vCPUs (AMD EPYC, Intel Xeon).", "r²SCAN response to a field in VASP, 4 runs (100 atoms): 1,277 to 2,892 s each on 16 vCPUs (AMD EPYC, Intel Xeon).", "r²SCAN+rVV10 force constants in VASP, 4 runs (100 atoms): 408 to 748 s each on 16 vCPUs (AMD EPYC, Intel Xeon).", "r²SCAN+rVV10 elastic constants in VASP, 6 runs (100 atoms): 665 to 1,054 s each on 16 vCPUs (AMD EPYC, Intel Xeon).", "HSE06 levels in VASP, 4 runs (100 atoms): 122 to 208 s each on 16 vCPUs (AMD EPYC, Intel Xeon).", "r²SCAN optical spectrum in VASP, 4 runs (100 atoms): 311 to 581 s each on 16 vCPUs (AMD EPYC, Intel Xeon)."]}